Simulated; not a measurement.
{"step": "Al(CH3)F* → AlF* + CH3*", "face": "Mo(321)", "about": "Part of a network of reactions for the thermal atomic layer deposition of Mo on itself. The slab was cut from the crystal at rev-vdW-DF2's lattice (a = 3.149 Å), and is 8.2 Å thick, with its lowest 45% of atoms held. It has narrow (110) terraces, between close-packed steps. In rev-vdW-DF2's tests of this slab with Cl, CO and an adatom, a finer k-mesh than the energies' moved an energy of adsorption by up to 0.02 eV (0.9%), a wider cell (where the site was the same) by 0.010 eV (0.5%), and more held layers by 0.007 eV (0.4%), where the percentages are of those energies' mean size.", "method": "Plane-wave PAW DFT in our DFT code. rev-vdW-DF2 made the structures and vibrations, from starts that learned potentials proposed, and r²SCAN+rVV10, optB88-vdW and RPBE are single points on those structures. optB88-vdW is close kin to rev-vdW-DF2, so their agreement shows little, and RPBE has no dispersion, so it binds large fragments too weakly. A star marks what is adsorbed. Each fragment is alone in its cell on a clean face, where a film that grows is crowded and rough. Energies are electronic, with no zero-point energy unless they say so. The slab is Mo66, with its lowest 30 atoms held, in a cell of 1.11 nm² by 25 Å, with a dipole correction. Its k-mesh is 2×2 shifted for structures and 3×3 for energies, which are extrapolated from a Gaussian smearing of 0.2 eV. Each energy had a search for lower electronic states. rev-vdW-DF2's also tested for a magnet, and the other methods have spin only where it found one. Wavenumbers are with the slab held still, so by the reduced mass the stretch of a bond to one of its atoms is too low, by up to about half where that atom is much the lighter. Reactants and products are each at their lowest found, and apart, from runs that aren't among those timed here. Atoms count as bonded within 1.22 times the sum of their covalent radii plus 0.1 Å, and hollows of different stacking aren't told apart.", "search": "The learned potential PET-MAD began 18 scans and 40 guesses with the bonds half made, and refined the lowest, which it also tried at 24 other places. Another learned potential climbed from 32 copies of the lowest tops. DFT tried 3 of the lowest paths, and a lower one may exist. Moves between sites and conformers are taken to be faster than the step. One calculator jumped between all these structures, which is the likely cause of any warning on its trajectory's energy.", "known_errors": ["Against 15 barriers of small molecules on Ru, Rh, Ir and NiAl, derived from measurements (three are those of functionals that match molecular beams, one of them RPBE), the mean absolute error was 0.41 eV (46% of the mean size) in rev-vdW-DF2, 0.50 (55%) in r²SCAN+rVV10, 0.35 (39%) in optB88-vdW and 0.16 (18%) in RPBE. On average rev-vdW-DF2 put the 7 from the gas 0.56 eV (77%) too low, the 5 splittings on the surface 0.29 eV (31%) too low and the 3 recombinations 0.28 eV (22%) too high. In rev-vdW-DF2, 29 differences between them of over 0.2 eV (0.87 on average) were 58% off, and 86% had the right sign. So rev-vdW-DF2 missed our pass mark (0.2 eV and 25%, with differences under 50% off and 85% right in sign). RPBE met it. Trends between faces are barely tested. No measured case had a halogen, a precursor or a large ligand, or was on Mo or a silicide.", "In all 26 whole reactions that were checked against tabulated enthalpies (of metal halides, carbonyls and RuO₄), all four methods put the way from the gaseous precursor to the film too far uphill, by a mean 1.6 to 1.9 eV a molecule (47% to 57% of the mean size). Their spread doesn't show this error, and how it's shared among the steps is unknown.", "A random 162 steps were searched again on PET-MAD alone, about three times as hard and from another seed. In rev-vdW-DF2 its top was over 0.1 eV lower (about 14% of a typical barrier) in 24, and that much higher in 11. Only 10 of the lower ones were converged saddles that lead to the products, and those were at most 0.5 eV lower.", "As a test of the program alone, VASP made r²SCAN+rVV10 single points on the same structures for 1099 steps of smaller fragments without spin. Its barriers differed from our DFT code's by a mean 0.004 eV (0.6% of their mean size), and by at most 0.03."], "outcome": "The top is a saddle that was converged on DFT's forces, with a negative curvature along its mode. DFT relaxations from its two sides gave the structures before and after it. Those could stop at 0.05 eV/Å, so either may be a shelf and no true minimum.", "top_above_the_reactants_eV": {"rev-vdW-DF2": 0.05, "r²SCAN+rVV10": 0.04, "optB88-vdW": 0.06, "RPBE": 0.05, "range": "0.02 eV, of values near zero (0.02 eV without RPBE)"}, "reaction_energy_eV": {"rev-vdW-DF2": -0.59, "r²SCAN+rVV10": -0.62, "optB88-vdW": -0.58, "RPBE": -0.62, "range": "0.04 eV, 7% of their mean size (0.04 eV without RPBE)", "signs": "agree"}, "rates": {"about": "By transition-state theory, at kT/h over the highest in free energy of the top and the two sides, with no tunnelling, diffusion or count of equivalent paths. Where two fragments meet, a constant is per site, and is to be multiplied by both coverages. The adsorbate's atoms vibrate harmonically on a rigid slab, with imaginary modes and those under 50 cm⁻¹ raised to that, which understates the entropy of what is loosely bound.", "°C": [200, 300, 400], "forward": {"rev-vdW-DF2_zero_point_change_to_the_top_eV": -0.02, "rev-vdW-DF2_prefactor_over_the_top_at_300_°C_per_s": "2.9e+12", "log10_rate_constant_per_s": {"rev-vdW-DF2": [12.1, 12.2, 12.2], "r²SCAN+rVV10": [12.2, 12.3, 12.3], "optB88-vdW": [12.0, 12.1, 12.2], "RPBE": [12.2, 12.2, 12.3], "range": [0.2, 0.2, 0.1], "range_without_RPBE": [0.2, 0.2, 0.1]}}, "backward": {"rev-vdW-DF2_zero_point_change_to_the_top_eV": 0.0, "rev-vdW-DF2_prefactor_over_the_top_at_300_°C_per_s": "2.8e+12", "log10_rate_constant_per_s": {"rev-vdW-DF2": [5.5, 6.7, 7.6], "r²SCAN+rVV10": [5.4, 6.6, 7.5], "optB88-vdW": [5.7, 6.8, 7.7], "RPBE": [5.3, 6.6, 7.5], "range": [0.4, 0.2, 0.2], "range_without_RPBE": [0.3, 0.2, 0.2]}}}, "in_rev-vdW-DF2": {"apart": {"Al(CH3)F*": "Al to 6 Mo; C to 1 Mo", "AlF*": "Al to 6 Mo", "CH3*": "C to 2 Mo"}, "along_the_path": {"before": {"eV_against_the_top_on_the_structures_mesh": -0.05, "parting_Al1–C2_Å": 2.23, "bonded": "Al to 6 Mo; C to 1 Mo"}, "top": {"eV_against_the_top_on_the_structures_mesh": 0.0, "parting_Al1–C2_Å": 2.36, "bonded": "Al to 6 Mo; C to 1 Mo"}, "after": {"eV_against_the_top_on_the_structures_mesh": -0.65, "parting_Al1–C2_Å": 3.63, "bonded": "Al to 6 Mo; C to 2 Mo"}}, "at_the_top": {"bonds_to_the_slab_Å": {"Al1–Mo(s)": [2.67, 2.69, 2.81, 3.01, 3.16, 3.26], "C2–Mo(s)": [2.25]}, "own_bonds_Å": {"Al1–C2": 2.36, "C2–H3": 1.11, "C2–H4": 1.1, "C2–H5": 1.11, "Al1–F6": 1.69}, "bader_charge_e": 0.0, "bader_charges_e": {"Al1": 1.44, "C2": -0.61, "H3": 0.01, "H4": 0.07, "H5": -0.01, "F6": -0.9}, "work_function_eV": {"clean": 4.45, "with_it": 4.64}, "d_band_centre_of_the_bonded_atoms_when_clean_eV": -0.2, "largest_move_of_a_slab_atom_Å": 0.11, "wavenumbers_cm-1": "78i 55 94 140 158 182 199 249 378 526 575 743 1174 1330 1386 2825 2889 2963", "structure_Å": "Al1 0.00 0.00 0.99; C2 -0.23 -2.02 2.20; H3 -1.13 -2.60 2.51; H4 -0.13 -1.23 2.97; H5 0.67 -2.66 2.33; F6 0.05 0.93 2.41; Mo(s) -0.98 0.36 -1.48; Mo(s) 1.03 -1.51 -1.40; Mo(s) 2.01 0.91 -0.75; Mo(s) -0.01 2.77 -0.72; Mo(s) -2.97 -0.42 0.00; Mo(s) -0.98 -2.32 0.11"}}, "run_times": ["a search for a fragment's poses with the learned potential PET-MAD (72 atoms): 641 s on 16 vCPUs (Intel Xeon).", "a search for a step's saddles with the learned potential PET-MAD (72 atoms): 1,570 s on 16 vCPUs (Intel Xeon).", "rev-vdW-DF2 search for a saddle and its ends in our DFT code, with the learned potential PET-MAD choosing the steps, 2 runs (72 atoms): 554 to 2,762 s each on 16 vCPUs (AMD EPYC, Intel Xeon).", "rev-vdW-DF2 relaxation of a slab in our DFT code (66 atoms): 29 s on 16 vCPUs (AMD EPYC).", "rev-vdW-DF2 single point on a slab in our DFT code, with a search for lower electronic states, 3 runs (66 to 72 atoms): 16 to 316 s each on 16 vCPUs (AMD EPYC).", "r²SCAN+rVV10 single point on a slab in our DFT code, with a search for lower electronic states, 2 runs (66 to 72 atoms): 117 to 253 s each on 16 vCPUs (AMD EPYC, Intel Xeon).", "optB88-vdW single point on a slab in our DFT code, with a search for lower electronic states, 2 runs (66 to 72 atoms): 36 to 93 s each on 16 vCPUs (AMD EPYC, Intel Xeon).", "RPBE single point on a slab in our DFT code, with a search for lower electronic states, 2 runs (66 to 72 atoms): 34 to 141 s each on 16 vCPUs (AMD EPYC, Intel Xeon).", "searches for saddles and their ends with a learned potential, and not DFT (72 atoms): 23 s on one shared H100.", "rev-vdW-DF2 force constants of an adsorbate by finite differences in our DFT code (72 atoms): 3,073 s on 16 vCPUs (Intel Xeon)."]}